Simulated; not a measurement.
{"formula": "YPt3B", "space_group": "P4mm", "property": "surface energy and work function", "of": {"face": "(0 0 1)", "terminations": ["2 Pt, with B at 0.98 Å beneath it as cut", "Pt, with Y at 0.63 Å beneath it as cut"]}, "method": {"name": "r²SCAN on a slab", "program": "dft", "known_error": "In our r²SCAN tests, work functions were 0.2 eV too low on average and up to 0.7 (37 faces of 16 crystals), and five elements' mean surface energies within 21% of measurement; compounds' are untested."}, "notes": ["The surface stress is rough: in our test on one face of a metal, it went from 0.8 to 1.9 N/m with the mesh and the thickness.", "The cut breaks 25.5 Pt–Pt (2.83 Å) and 25.5 Y–Pt (3.31 Å) bonds per nm², for the two new faces together.", "The slab's two sides differ, so its energy and stress are their means, and any pair of numbers is in the order of the terminations.", "The slab is bare and stoichiometric. A learned potential (PET-OMat) chose its cut and starting positions, from which r²SCAN relaxed it, with its middle held. A reconstruction may have been missed, and no other thickness was tried.", "The values leave out spin–orbit coupling."], "values": {"mean_surface_energy_J_per_m2": 1.44, "work_function_eV": [5.31, 3.88], "mean_tensile_surface_stress_averaged_over_directions_N_per_m": 2.8, "outer_atoms_move_out_from_slab_middle_A": [{"Pt": -0.01}, {"Pt": 0.04}]}, "structure": {"cell": {"a": 3.957, "c": 5.049}, "sites": [["Y", "1a", 0, 0, 0], ["Pt", "1b", 0.5, 0.5, 0.1251], ["Pt", "2c", 0.5, 0, 0.5245], ["B", "1b", 0.5, 0.5, 0.7179]], "relaxed_in": "r²SCAN", "starting_structure": "a guess, made by putting other elements into another crystal's structure, and relaxing or resizing it with learned potentials", "slab": {"atoms": 15, "thickness_A": 15.1, "surface_cell": {"a": 3.96, "b": 3.96, "gamma": 90.0}}}, "ground_state": {"method": "r²SCAN", "program": "dft", "energy_above_hull_meV_per_atom": 0, "magnetic_order": "none"}, "run_times": {"this_property": ["The learned potential PET-OMat, first guess at the structure, which DFT may not use (5 atoms): 15 s on 4 vCPUs (Intel Xeon).", "The learned potential PET-OMat, screening and relaxations of candidate slabs, 3 runs (at most 112 atoms): from 30 s (1 face) to 1.9 min (12 faces) on 16 vCPUs (Intel Xeon), summing to 3.0 min.", "r²SCAN relaxation in a fixed cell, 5 runs (cell with vacuum): from 8 s (15 atoms, 100 k-points, 5 steps) to 3.6 min (50 atoms, 30 k-points, 8 steps) on 16 vCPUs, summing to 7.8 min.", "r²SCAN single point, 4 runs: from 69 s (5 atoms, 2,618 k-points) to 2.7 min (15 atoms, 196 k-points, cell with vacuum) on 4 vCPUs (Intel Xeon), summing to 7.1 min.", "r²SCAN single point, 6 runs: from 17 s (10 atoms, 1,428 k-points) to 1.8 min (40 atoms, 84 k-points, cell with vacuum) on 16 vCPUs, summing to 6.8 min.", "Together these used 5.2 vCPU-hours.", "These runs were for 5 cuts of its faces together."]}}